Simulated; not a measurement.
{"formula": "Mg2CuAg", "space_group": "P4/mmm", "property": "Bader charges", "method": {"name": "r²SCAN, with Bader's analysis of the density", "program": "our DFT code", "known_error": "In our tests on over 100 crystals, our DFT code's and VASP's mean charges of an element differed by 0.01 e in the median, and by about 0.3 e at most, in perchlorates, where our DFT code's match a calculation with all the electrons."}, "notes": ["A Bader charge is not an oxidation state: in a salt it's usually smaller, and in an alloy it also counts how the atoms share the space.", "Our own script averages the atoms' charges, and gives any maximum of the density on a bond between two like atoms of a non-metal or metalloid to those atoms.", "Electrons between the atoms, as in an electride, count as an atom's unless the density has a maximum there."], "values": {"mean_charges_e": {"Mg": 1.55, "Cu": -1.66, "Ag": -1.44}, "mean_basin_volumes_Å3": {"Mg": 6.1, "Cu": 25.9, "Ag": 28.4}}, "structure": {"cell": {"a": 3.187, "c": 6.54}, "sites": [["Mg", "2g", 0, 0, 0.2329], ["Cu", "1c", 0.5, 0.5, 0], ["Ag", "1d", 0.5, 0.5, 0.5]], "relaxed_in": "r²SCAN", "starting_structure": "a calculated one, made by putting other elements into a structure from the Materials Project or the Crystallography Open Database and relaxing it with the learned potential PET-OMat"}, "ground_state": {"method": "r²SCAN", "program": "our DFT code", "energy_above_hull_meV_per_atom": 30, "magnetic_order": "none"}, "run_times": {"this_property": ["Our DFT code, r²SCAN single point with Bader charges (4 atoms, 3,150 k-points): 23 s on 4 vCPUs (AMD EPYC)."]}}